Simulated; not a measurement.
{"formula": "Ag3MnSc3Se8", "space_group": "R-3m", "property": "magnetic ground state among collinear orders", "method": {"name": "r²SCAN", "program": "dft", "known_error": "On metals of V to Ni other than oxides and halides in our tests, it told rightly whether a magnet has a net moment or is an antiferromagnet in 82 of 96, made strong magnets' net moments 14% too large on average, and gave moments to 13 of 22 that have no magnetic order. Its competing phases and elements may have used any of our builds. Put on one zero, their energies agreed within 0.13 meV per atom in nine of ten, but about one magnetic run in fifty ended in another state."}, "notes": ["The moments are spins alone, and a site's is that within a sphere whose radius is about 0.4 of its atom's shortest bond.", "A label such as Se2 counts that element's sites, in the structure's order.", "Plain r²SCAN's moments in the antiferromagnetic metals that we tested were about right where the measured ones are large, but 1 to 2 μB too high where those are about 2 μB or less. Plain r²SCAN also gives moments, small or large, to many metals that have no magnetic order."], "caution": "Some of these results are doubtful; see the notes after them.", "values": {"magnetic_order": "antiferromagnetic", "kind_of_order_is_decided_in_this_method": true, "net_moment_μB_per_formula_unit": 0.0, "site_moments_μB": {"Mn": [3.48, -3.48], "Se2": [0.07, -0.07]}, "list_of_orders": [{"order": "the ground state's order (spins opposed in none of the Mn–Mn pairs at 7.69 Å and all at 8.03 Å)", "energy_meV_per_magnetic_atom": -5.9}, {"order": "parallel spins", "energy_meV_per_magnetic_atom": 0}, {"order": "spins opposed in 2/3 of the Mn–Mn pairs at 7.69 Å and 2/3 at 8.03 Å", "energy_meV_per_magnetic_atom": 2.4}, {"order": "spins opposed in 2/3 of the Mn–Mn pairs at 7.69 Å and 1/3 at 8.03 Å", "energy_meV_per_magnetic_atom": 3.7}]}, "structure": {"cell": {"a": 7.705, "c": 20.035}, "sites": [["Ag", "9d", 0.5, 0, 0.5], ["Mn", "3a", 0, 0, 0], ["Sc", "9e", 0.5, 0, 0], ["Se", "6c", 0, 0, 0.2578], ["Se", "18h", 0.1568, 0.8432, 0.0735]], "relaxed_in": "r²SCAN", "starting_structure": "a calculated one from the Alexandria database"}, "ground_state": {"method": "r²SCAN", "program": "dft", "energy_above_hull_meV_per_atom": 59}, "notes_on_the_results": {"notes": ["By their coarse meshes of k-points, the list's energies can be several meV off.", "Spins are parallel out to 7.71 Å, and opposed in all of the Mn–Mn pairs at 8.02 Å and in all at 11.12 Å. The spins form alternating (001) layers, 6.7 Å apart. With its spins parallel, the net moment is 3.06 μB per formula unit, which counts the spin outside the spheres too.", "This is the lowest state found from four collinear starts. The list's distances and energies, per Mn, are from rougher runs with fewer k-points, on the structure relaxed from parallel spins. With the two compared states relaxed and with the full k-points, this state lies 7.9 meV per Mn below parallel spins.", "The ground state's bands, in r²SCAN, touch or overlap only slightly, and that functional can close a real gap."]}}